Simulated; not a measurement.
{"formula": "InVO4", "space_group": "Cmcm", "property": "the elastic constants, and the bulk, shear and Young's moduli", "method": {"name": "small strains, starting from the crystal as relaxed in revPBE+D3", "program": "our DFT code", "run_in": "revPBE+D3", "as_run": ["Our DFT code strained the relaxed crystal, in revPBE+D3."], "by_quantity": ["bulk modulus: revPBE+D3, Hill's mean"], "in_general": "The cell is strained slightly along each independent direction, its atoms are relaxed, and the elastic constants are read from the stresses, in the ground state's own method and magnetic order. The moduli are Hill's means for a dense polycrystal at 0 K. They say how a perfect crystal gives at first, and nothing of when it yields or breaks. Our DFT code, VASP or ABINIT gives the forces and stresses, and our own scripts fit the constants to them. Outside our DFT code they also relax the atoms, and they correct VASP's stress for its cutoff."}, "notes": ["Our DFT code strained the relaxed crystal, in revPBE+D3."], "values": {"bulk_modulus_in_GPa": 77, "shear_modulus_in_GPa": 41, "Young's_modulus_in_GPa": 105}, "structure": {"cell": {"a": 5.804, "b": 8.505, "c": 6.664}, "sites": [["In", "4a", 0, 0, 0], ["V", "4c", 0, 0.363, 0.25], ["O", "8f", 0, 0.2519, 0.0433], ["O", "8g", 0.2442, 0.9796, 0.25]], "relaxed_in": "revPBE+D3", "starting_structure": "a measured one from the Crystallography Open Database"}, "notes_on_the_results": {"notes": ["Elastic constants in GPa (atoms relaxed under strains of about 1%, x along a and y in the plane of a and b): C₁₁ = 195, C₁₂ = 59.8, C₁₃ = 68.0, C₂₂ = 90.6, C₂₃ = 36.8, C₃₃ = 137, C₄₄ = 43.4, C₅₅ = 47.8, C₆₆ = 33.8.", "A polycrystal, by Hill's mean: bulk modulus 77.4 GPa, shear modulus 41.1 GPa, Young's modulus 105 GPa, Poisson's ratio 0.27."]}, "run_times": {"this_calculation": ["Our DFT code, revPBE+D3 relaxation in a fixed cell for the elastic constants, 6 runs (12 atoms, 128 k-points): from 6 s (5 steps) to 18 s (6 steps) on 16 vCPUs (AMD EPYC), summing to 64 s.", "Our DFT code, revPBE+D3 relaxation in a fixed cell for the elastic constants (12 atoms, 128 k-points, 3 steps): 10 s on 4 vCPUs (AMD EPYC).", "Together these used 18 vCPU-minutes."]}}